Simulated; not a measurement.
{"property": "binding of a point defect to a dislocation", "host": "Ge", "host_structure": "diamond-cubic", "dislocation": "30° Shockley partial", "burgers_vector": "1/6⟨112⟩, 2.32 Å long", "line": "⟨110⟩", "glide_plane": "{111}", "form": "glide set, with its core atoms paired along the line", "defect": "S in place of Ge", "series": ["Substitutes for Ge, and its vacancy, at the 30° Shockley partial in Ge, by defect", "S in place of Ge at the dislocations of Ge, by dislocation", "Substitutional S at the 30° Shockley partial in diamond-cubic elements, by host"], "definition": "The defect's energy in the perfect crystal less that at its best place found at the core, each over the same cell without it, so that a positive value means attraction. The defect is defined by the atoms added and removed, and may take any shape. The main value has the Fermi level at the middle of each method's own gap, and on each side the charge that HSE06 makes stable there, among those found. The cores' own bands keep their filling.", "cell": "A periodic cell of 576 atoms, 16.1 Å long along the line, has two straight dislocations of opposite sign, joined by a ribbon of intrinsic stacking fault. Each lies 19 Å from the nearest other, and the cell was strained to cancel its mean stress, except along the line. One dislocation takes the defect.", "method": "Plane-wave PAW DFT in our DFT code, at 0 K, with no vibrations or spin–orbit coupling. Every run has a cutoff of 330 eV (the middle of its fade, and below the program's default for many elements), with our DFT code's larger frozen core for Ge, and Gaussian smearing of 0.01 eV. r²SCAN relaxed the structures, at its own lattice. The values in HSE06 and a dielectric-dependent r²SCAN hybrid (5.6% exact exchange, which is 1/ε∞ in r²SCAN) are single points on those. Each supercell's energy follows our DFT code's search for lower electronic states, magnetic ones included. The reference is a perfect supercell of 576 atoms with the same length along the line. Forces are under 0.02 eV/Å, at the k-point (¼, ¼, ¼). Charged cells have Kumagai and Oba's correction, with r²SCAN's static permittivity (a mean of 17.7), and the two cells are aligned by the potential at the atoms farthest from the cores. A charge counts only where our own test finds its carriers bound to the defect, and not spread through the cell or along a core. A carrier that only a hybrid's own relaxation would trap is missed.", "search": "At the core the learned potential PET-MAD made 79 relaxations, from unlike sites and from random leaps. At each charge of the main search another learned potential relaxed 59 starts. DFT relaxed 29 structures: the lowest of those and some sites picked for their strain or bonding, and at other charges its own lowest, and some for their likeness to the crystal's best. The perfect crystal was searched likewise, with 11 in DFT.", "known_errors": "This kind of calculation missed its small check against measurements. In Si, r²SCAN binds neutral O 44% and neutral B 90% more strongly than measured, and neutral Au 53% more weakly, though measurements average over sites. A weaker check of sites, mostly against images of nitride alloys, passed with 9 of 10: in eight cases in GaN, AlN and diamond (four from one experiment) r²SCAN puts the solute on the observed side of the core, as its size alone would, and in GaN it picks the dislocation that gathers more Al, but not the one that gathers more Mg. Binding energies in other hosts, and the charge levels, are unchecked. In 15 repeats, a cell with 1.8 times the atoms changed r²SCAN's binding by 0.025 eV (3%) on average, and by up to 0.08 eV (20%) for a charged dopant in GaAs. In 5, a longer line changed it by 0.016 eV (1%) on average. In 29 random cases, two searches from different seeds, one twice as wide and neither with exchanges of atoms, gave main values within 0.05 eV in 25. For a vacancy and an interstitial in SiC they differed by 0.6 and 0.7 eV (19 and 66%). In 6 cases the energy at some charge differed by over 0.1 eV, so the other charges and the levels are less sure. On 67 bindings in 14 semiconductors, r²SCAN in VASP differed by 0.024 eV (2%) on average, and at most by 0.18 eV (43%), for Cu in InP. That leaves out five in which VASP ended in another spin state, and those in which it gave no value. In 58 tests of r²SCAN, PBEsol and RPBE on small cells, these settings gave forces within 0.5% of those at 600 eV with the default cores.", "doubts": ["Some of these results are doubtful; see the notes after them."], "charge": {"at_the_core": 0, "in_the_perfect_crystal": 1}, "binding_energy_eV": {"r²SCAN": 1.16, "HSE06": 1.23, "dielectric-dependent r²SCAN hybrid": 1.2}, "agreement": "All find attraction. They span 0.07 eV, or 6% of their mean size.", "by_charge": {"+2": {"r²SCAN at the core": "3 Ge at 2.37–2.43 Å, 0.0 μB, but not stable while the clean core is neutral, so the core itself may hold these carriers", "r²SCAN in the perfect crystal": "4 Ge at 2.53 Å, 0.0 μB"}, "+1": {"r²SCAN at the core": "3 Ge at 2.37–2.42 Å, 1.0 μB, and metastable, as freeing carriers to a band gains 0.14 eV", "r²SCAN in the perfect crystal": "4 Ge at 2.54–2.56 Å, 1.0 μB"}, "0": {"r²SCAN at the core": "3 Ge at 2.32–2.57 Å, 0.0 μB", "r²SCAN in the perfect crystal": "3 Ge at 2.39 Å, 0.0 μB", "binding_eV": {"r²SCAN": 1.3, "HSE06": 1.28}}, "−1": {"r²SCAN at the core": "3 Ge at 2.28–2.74 Å, 1.0 μB, but not stable while the clean core is neutral, so the core itself may hold these carriers", "r²SCAN in the perfect crystal": "leaves electrons in a band"}, "−2": {"r²SCAN at the core": "2 Ge at 2.26–2.28 Å, 0.0 μB, but not stable while the clean core is neutral, so the core itself may hold these carriers", "r²SCAN in the perfect crystal": "3 Ge at 2.27–2.76 Å, 0.0 μB, and metastable, as freeing carriers to a band gains 0.75 eV"}}, "charge_levels": {"about": "Transitions between the charges that count, in eV above the perfect crystal's valence edge, so with no shallow, hydrogen-like ones. HSE06 has only the charges that r²SCAN makes stable, or nearly so, in or near its gap, at the core or in the crystal. The core's are given only within the window in which the clean core stays neutral, as judged by the clean array's bands and by opening a bond to trap two carriers.", "r²SCAN": {"crystal's_gap": 0.34, "in_the_perfect_crystal": {"+2/+1": 0.09, "+1/0": 0.31}, "window": [0.09, 0.23], "at_the_core": "none found", "binding_eV_with_the_Fermi_level_at_the_window's_ends": [1.08, 1.22]}, "HSE06": {"crystal's_gap": 0.77, "in_the_perfect_crystal": {"+2/+1": 0.33, "+1/0": 0.44}, "window": [0.11, 0.61], "at_the_core": "none found", "binding_eV_with_the_Fermi_level_at_the_window's_ends": [0.73, 1.28]}}, "by_place": {"about": "r²SCAN's binding at each unlike place that it relaxed, with the charge 0 there and in the perfect crystal. It leaves out 1 where the defect didn't hold that charge or the other dislocation changed, which may be lower.", "columns": ["x from the core's middle (Å)", "y", "the clean site's volume (% over the crystal's)", "nearest atoms", "binding (eV)"], "rows": [[0.0, 1.0, 1.7, "3 Ge at 2.32–2.57 Å", 1.3], [1.6, -0.3, 8.5, "2 Ge at 2.29–2.32 Å", 1.27], [0.1, 1.0, 2.3, "3 Ge at 2.37–2.42 Å", 1.26], [0.2, 1.0, 2.3, "3 Ge at 2.31–2.60 Å", 1.22], [0.1, 1.0, 1.7, "3 Ge at 2.37–2.41 Å", 1.22], [0.4, 1.1, 1.7, "3 Ge at 2.32–2.47 Å", 1.15], [-1.9, -0.4, 8.5, "2 Ge at 2.27–2.28 Å", 0.99], [3.6, 3.8, 0.8, "4 Ge at 2.36–2.91 Å", 0.37], [11.2, -9.1, 0.1, "4 Ge at 2.52–2.57 Å", 0.05, "between the dislocations"]]}, "structures_in_r²SCAN": {"about": "Of the main states. Atoms are given in Å from the guest, with z along the line, and at the core y normal to {111}. The crystal's nearest neighbours are 2.46 Å apart. A Löwdin charge depends on its basis, and suits only a comparison of the two places.", "clean_core": {"period_ang": 8.03, "in_8.03_ang_of_line": {"rings_of_3_4_5_or_7_atoms": {"5": 3}, "atoms_without_their_four_usual_neighbours": {}}, "shortest_and_longest_bonds_ang": {"Ge–Ge": [2.41, 2.57]}, "least_and_greatest_bond_angle_deg": [90, 126]}, "at_the_core": {"ang_from_the_core's_middle": 1.0, "side": "the extra half-plane's (compressed)", "clean_site's_Voronoi_volume_percent_over_the_crystal's": 1.7, "clean_site's_neighbours": {"Ge": 4}, "electron's_potential_energy_at_the_clean_site_over_the_far_atoms'_eV": 0.11, "nearest_atoms": "3 Ge at 2.32–2.57 Å", "ang_off_its_site": 1.35, "host_atoms_that_moved_over_0.3_bonds": 0, "Lowdin_charge_e": -0.17, "moment_added_to_the_cell_muB": 0.0, "atoms": ["S 0.00 0.00 0.00", "Ge -2.08 -1.02 -0.18", "Ge 0.04 2.29 -0.53", "Ge 1.94 -0.95 -1.39", "Ge 3.14 -0.26 0.87", "Ge -1.07 3.07 1.52", "Ge -3.24 -0.24 1.82", "Ge 0.35 -0.19 -3.75", "Ge 2.07 -1.05 3.01", "Ge -1.73 -3.48 0.16", "Ge 2.40 2.99 -0.79", "Ge -3.20 -0.25 -2.26", "Ge 0.06 -0.06 4.10", "Ge -1.06 3.05 -2.57", "Ge 1.80 -3.47 -1.47", "Ge 0.08 2.31 3.52", "Ge 3.48 2.18 1.21", "Ge -3.34 2.21 1.66"]}, "in_the_perfect_crystal": {"nearest_atoms": "4 Ge at 2.54–2.56 Å", "ang_off_its_site": 0.01, "host_atoms_that_moved_over_0.3_bonds": 0, "Lowdin_charge_e": -0.09, "moment_added_to_the_cell_muB": 1.0, "guest's_Hirshfeld_moment_muB": 0.06, "charge_correction_eV": 0.05, "atoms": ["S 0.00 0.00 0.00", "Ge -2.39 -0.85 0.00", "Ge 1.20 -0.85 -2.07", "Ge 0.00 2.54 0.00", "Ge 1.21 -0.85 2.09", "Ge -0.02 0.02 -4.02", "Ge 1.15 -3.30 -1.99", "Ge 3.50 0.02 -1.99", "Ge -3.47 0.01 2.03", "Ge -3.48 0.02 -2.03", "Ge -2.30 -3.30 0.00", "Ge -1.17 3.28 -2.03", "Ge -1.17 3.27 2.03", "Ge 2.35 3.27 0.00", "Ge 1.16 -3.30 2.00", "Ge -0.02 0.01 4.03", "Ge 3.50 0.01 2.00"]}}, "notes_on_the_results": {"doubts": ["Our DFT code warned of gap_may_close in HSE06 and the dielectric-dependent r²SCAN hybrid."]}, "run_times": ["r²SCAN relaxation of the host alone in the dipole's cell, with a search for lower electronic states, in our DFT code (576 atoms): 397 s on 32 vCPUs (AMD EPYC).", "a search of a defect's sites and shapes, with the learned potential PET-MAD, 2 runs (576 atoms): 204 to 346 s each on 16 vCPUs (AMD EPYC).", "r²SCAN relaxation of the defect in the dipole's cell, with a search for lower electronic states, in our DFT code, 29 runs (576 atoms): 29 to 138 s each on one H100.", "relaxations with a learned potential, and not DFT, 10 runs (576 atoms): 3 to 14 s each on one shared H100.", "r²SCAN relaxation of the host after the guest has left, in the dipole's cell, with a search for lower electronic states, in our DFT code, 5 runs (576 atoms): 29 to 49 s each on one H100.", "HSE06 single point of the defect in the dipole's cell, with a search for lower electronic states, in our DFT code, 5 runs (576 atoms): 53 to 69 s each on one H100.", "HSE06 single point of the host alone in the dipole's cell, with a search for lower electronic states, in our DFT code (576 atoms): 48 s on one H200.", "r²SCAN relaxation of carriers that the clean core traps, in the dipole's cell, with a search for lower electronic states, in our DFT code, 2 runs (576 atoms): 408 to 462 s each on 32 vCPUs (AMD EPYC).", "dielectric-dependent r²SCAN hybrid single point of the defect in the dipole's cell, with a search for lower electronic states, in our DFT code (576 atoms): 65 s on one H100.", "dielectric-dependent r²SCAN hybrid single point of the host alone in the dipole's cell, with a search for lower electronic states, in our DFT code (576 atoms): 66 s on one H200.", "r²SCAN relaxation of the host alone in the perfect supercell, with a search for lower electronic states, in our DFT code (576 atoms): 359 s on 32 vCPUs (AMD EPYC).", "r²SCAN relaxation of the defect in the perfect supercell, with a search for lower electronic states, in our DFT code, 11 runs (576 atoms): 28 to 115 s each on one H100.", "HSE06 single point of the defect in the perfect supercell, with a search for lower electronic states, in our DFT code, 4 runs (576 atoms): 50 to 55 s each on one H100.", "HSE06 single point of the host alone in the perfect supercell, with a search for lower electronic states, in our DFT code (576 atoms): 46 s on one H200.", "dielectric-dependent r²SCAN hybrid single point of the defect in the perfect supercell, with a search for lower electronic states, in our DFT code (576 atoms): 62 s on one H100.", "dielectric-dependent r²SCAN hybrid single point of the host alone in the perfect supercell, with a search for lower electronic states, in our DFT code (576 atoms): 62 s on one H200."]}